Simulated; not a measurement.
{"what": "The passage of one Pt atom through monolayer h-BN with no defect, at 6% biaxial tension.", "series": ["Metals through monolayer h-BN with no defect, at 6% biaxial tension (the metal changes)", "Pt through monolayer h-BN with no defect, under biaxial tension (the strain changes)"], "method": "Plane-wave PAW DFT in our DFT code, with a smooth cutoff about 570 eV, Gaussian smearing of 0.01 eV, a dipole correction and a search for lower electronic states at each minimum and top. Structures, and every value that names no other method, are from r²SCAN+rVV10 on Γ alone, at its own lattice constant. The values of HSE06+rVV10, rev-vdW-DF2, RPBE are single points at those structures, and not their own minima or saddles. HSE06's rVV10 has our DFT code's own fitted damping. RPBE has no dispersion. The periodic cell is neutral, with one guest, and the sheet free-standing, with no substrate, metal film or field. Energies are static, with no zero-point or thermal terms, and with collinear spin and no spin–orbit coupling.", "search": "The learned potential PET-MAD-S 1.6 proposed the structures: it dropped the atom on up to ten spots of each face (or of one, where they're alike) and put it at 16 random places in the sheet, all within 2.3 Å of the cell's middle, and relaxed 6 ways through, of which 2 had their minima relaxed in DFT. The minima and tops given here were then relaxed in r²SCAN+rVV10, with every atom free and the cell fixed, the tops by a climbing elastic band. The atom was also dropped on any of the usual sites that those lacked in r²SCAN+rVV10 itself. The path is the lowest over all those hops, which may be joined through copies by symmetry. Hops that looked far lower than the highest weren't climbed. No path was tried on which the atom stays behind in place of one of the sheet's, so a lower route may exist.", "lab_check": "The barriers are unchecked, as we found no measured one for a metal's passage through a known opening. Against related measurements, mostly on supported sheets or bulk crystals, r²SCAN+rVV10 missed two of our marks. Taking a top under the free atom's energy plus 0.3 eV as passable, it gave 4 of 5 reported outcomes (3 of them inferred with DFT's help), but not the only one that was blocked, Au at bilayer silica. For K on graphene it gave a binding 46% (0.46 eV) stronger, and a height just over 7% lower, than those on graphite, against marks of 25% and 7%. It met our marks on 6 bond lengths in graphene's holes (1.2% off on average; 4 are EXAFS fits of N-doped carbon powders) and on adatoms' sites and magnetism (5 of 6 right, but not Co's site).", "known_errors": "The search can miss a lower path or minimum. A second one, with other random starts and twice the effort, moved 5 of 58 random cases' barriers by over 0.1 eV: one down by 0.4 eV (53%), and four up by 8 to 14%. Another learned potential led DFT to a barrier over 0.1 eV lower in 2 of 27 (by 4 to 5%), and to such a deeper minimum in 1 of 28 (by 7% of its binding). Cells about twice as large moved 10 barriers by 0.05 eV on average (1.5% of their mean, but 45% of the smallest), and their binding energies by up to 7%, though the cases that depend most on the k-mesh weren't among them. In 4 cases VASP, on the same structures, differed by up to 0.02 eV in the barrier (at most 8%) and up to 0.13 eV in the binding energy (29% of that one).", "definitions": "A minimum counts if the guest has pulled none of the sheet's atoms from its place, or else only where no other was found. A landing is the lowest such one that an atom dropped from that side relaxed into, which can lie within the sheet, or at which the proposed paths stopped at over 0.5 Å from the middle on that side, if the way from there has the same top. A barrier is the path's top over that landing, so it leaves out the energy to get away again afterwards. The binding energy is the free atom's and the empty sheet's, less that of the deepest minimum that counts, which needn't lie on the path. A height is over the sheet's middle plane, as that lies about the atom. The solid metal is fcc Pt.", "empty_sheet": {"cell": "B36N36", "unstrained_lattice_constant_A": 2.499, "faces_are_alike": true, "widest_straight_channel_radius_to_the_nuclei_A": 1.53, "buckling_A": 0.0, "cell_moment_muB": {"r²SCAN+rVV10": 0.0, "HSE06+rVV10": 0.0, "rev-vdW-DF2": 0.0, "RPBE": 0.0}, "highest_filled_and_lowest_empty_level_from_the_upper_vacuum_eV": {"r²SCAN+rVV10": [-6.24, -1.36], "HSE06+rVV10": [-6.78, -1.17]}}, "free_atom_moment_muB": {"r²SCAN+rVV10": 2.0, "HSE06+rVV10": 2.0, "rev-vdW-DF2": 2.0, "RPBE": 2.0}, "energies": {"barrier_from_above_eV": {"r²SCAN+rVV10": 3.54, "HSE06+rVV10": 3.53, "rev-vdW-DF2": 3.65, "RPBE": 3.96}, "binding_energy_eV": {"r²SCAN+rVV10": 2.19, "HSE06+rVV10": 2.0, "rev-vdW-DF2": 2.23, "RPBE": 1.47}, "top_over_the_free_atom_eV": {"r²SCAN+rVV10": 1.36, "HSE06+rVV10": 1.53, "rev-vdW-DF2": 1.42, "RPBE": 2.49}, "deepest_minimum_over_the_solid_metal_eV": {"r²SCAN+rVV10": 3.92}, "top_over_the_solid_metal_eV": {"r²SCAN+rVV10": 7.47}}, "agreement": {"barrier_from_above": "The 4 functionals span 0.43 eV (12% of r²SCAN+rVV10's value), and agree on the sign.", "binding_energy": "The 4 functionals span 0.76 eV (35% of r²SCAN+rVV10's value), and agree on the sign.", "top_over_the_free_atom": "The 4 functionals span 1.13 eV (83% of r²SCAN+rVV10's value), and agree on the sign."}, "rates": {"about": "log₁₀ of the passages a second of an atom at the upper landing, by Arrhenius's law with an assumed, and not calculated, attempt frequency of 10¹³ per second. It leaves out getting away on the far side, and the atom's leaving by easier ways.", "at_100_C": {"r²SCAN+rVV10": -34.8, "HSE06+rVV10": -34.7, "rev-vdW-DF2": -36.3, "RPBE": -40.5, "spread_in_decades": 5.8}, "at_400_C": {"r²SCAN+rVV10": -13.5, "HSE06+rVV10": -13.4, "rev-vdW-DF2": -14.3, "RPBE": -16.6, "spread_in_decades": 3.2}}, "landing_from_above": {"height_A": 1.91, "nearest_neighbours_A": {"N": [1.98]}, "guest_hirshfeld_moment_muB": 0.0, "guest_bader_charge_e": -0.08, "largest_move_of_a_sheet_atom_A": 0.08, "cell_moment_muB": {"r²SCAN+rVV10": 0.0, "HSE06+rVV10": 0.0, "rev-vdW-DF2": 0.0, "RPBE": 0.0}, "highest_filled_and_lowest_empty_level_from_the_upper_vacuum_eV": {"r²SCAN+rVV10": [-5.7, -3.36], "HSE06+rVV10": [-6.09, -2.99]}}, "top_of_the_path": {"height_A": -1.23, "nearest_neighbours_A": {"B": [1.98, 2.1], "N": [2.06, 2.12]}, "guest_hirshfeld_moment_muB": 0.0, "guest_bader_charge_e": -0.16, "sheet_bonds_opened": ["B–N from 1.53 to 2.57 Å", "B–N from 1.53 to 2.42 Å"], "largest_move_of_a_sheet_atom_A": 0.81, "cell_moment_muB": {"r²SCAN+rVV10": 0.0, "HSE06+rVV10": 0.0, "rev-vdW-DF2": 0.0, "RPBE": 0.0}, "highest_filled_and_lowest_empty_level_from_the_upper_vacuum_eV": {"r²SCAN+rVV10": [-4.59, -2.95], "HSE06+rVV10": [-5.28, -2.64]}, "energy_of_bending_the_sheet_alone_eV": 5.79}, "path": {"about": "From above to below, in r²SCAN+rVV10. Energies count from the landing from above, and the images' include the smearing's entropy.", "steps": [{"minimum_eV": 0.0, "height_A": 1.91, "nearest_neighbours_A": {"N": [1.98]}}, {"hop": "climbed", "top_eV": 3.31, "images_height_A": [1.91, 1.93, 1.69, 1.38, 0.93, 0.55], "images_eV": [0.0, 0.32, 1.81, 3.08, 3.31, 3.29], "images_cell_moment_muB": [0, 0, 0, 0, 0, 0]}, {"minimum_eV": 3.29, "height_A": 0.55, "nearest_neighbours_A": {"B": [1.92, 2.05], "N": [2.01, 2.18]}}, {"hop": "climbed", "top_eV": 3.35, "images_height_A": [0.55, 0.2, -0.15, -0.5, -0.67], "images_eV": [3.29, 3.35, 3.16, 2.91, 2.86], "images_cell_moment_muB": [0, 0, 0, 0, 0]}, {"minimum_eV": 2.86, "height_A": -0.67, "nearest_neighbours_A": {"B": [1.92, 2.01, 2.37], "N": [2.02, 2.06]}}, {"hop": "climbed", "top_eV": 3.54, "images_height_A": [-0.67, -0.88, -1.23, -1.63, -1.88, -1.91], "images_eV": [2.86, 3.06, 3.54, 2.14, 0.47, 0.0], "images_cell_moment_muB": [0, 0, 0, 0, 0, 0]}, {"minimum_eV": 0.0, "height_A": -1.91, "nearest_neighbours_A": {"N": [1.98]}}], "higher_paths_tops_eV": [4.12]}, "structures": {"about": "Cartesian positions in Å, from r²SCAN+rVV10, of the guest and of 24 of the sheet's atoms about its way.", "cell": [[15.896, 0.0, 0.0], [-7.948, 13.767, 0.0], [0.0, 0.0, 14.0]], "empty": ["B 0.00 1.53 0.00", "N 1.32 0.76 0.00", "B -1.32 3.82 0.00", "N 0.00 3.06 0.00", "N -1.32 5.35 0.00", "B 1.32 -0.76 0.00", "N 2.65 -1.53 0.00", "B 2.65 1.53 0.00", "N 3.97 0.76 0.00", "B 1.32 3.82 0.00", "N 2.65 3.06 0.00", "N 1.32 5.35 0.00", "B -5.30 1.53 0.00", "N -3.97 0.76 0.00", "B -2.65 -3.06 0.00", "B -3.97 -0.76 0.00", "N -2.65 -1.53 0.00", "B -2.65 1.53 0.00", "N -1.32 0.76 0.00", "B -3.97 3.82 0.00", "N -2.65 3.06 0.00", "B 0.00 -3.06 0.00", "B -1.32 -0.76 0.00", "N 0.00 -1.53 0.00"], "landing_from_above": ["Pt -1.32 0.77 1.91", "B 0.04 1.55 0.07", "N 1.35 0.76 0.00", "B -1.32 3.84 0.00", "N 0.01 3.08 0.00", "N -1.32 5.36 0.00", "B 1.33 -0.77 0.00", "N 2.66 -1.53 0.00", "B 2.66 1.53 0.00", "N 3.98 0.76 0.00", "B 1.33 3.83 0.00", "N 2.65 3.06 0.00", "N 1.33 5.36 0.00", "B -5.31 1.53 0.00", "N -4.00 0.76 0.00", "B -2.66 -3.07 0.00", "B -3.98 -0.77 0.00", "N -2.66 -1.55 0.00", "B -2.69 1.55 0.07", "N -1.33 0.76 -0.07", "B -3.98 3.83 0.00", "N -2.66 3.08 0.00", "B 0.01 -3.07 0.00", "B -1.32 -0.81 0.07", "N 0.01 -1.55 0.00"], "top_of_the_path": ["Pt -1.06 2.21 -1.38", "B 0.62 1.72 -0.48", "N 1.57 0.74 -0.10", "B -1.68 3.87 -0.25", "N 0.59 3.10 -0.53", "N -1.39 5.33 -0.09", "B 1.37 -0.77 -0.06", "N 2.68 -1.54 0.00", "B 2.86 1.54 0.01", "N 4.10 0.75 0.06", "B 1.64 3.94 -0.16", "N 2.88 3.09 0.05", "N 1.42 5.41 -0.05", "B -5.42 1.51 0.07", "N -4.17 0.71 0.06", "B -2.70 -3.08 0.03", "B -4.08 -0.82 0.04", "N -2.75 -1.58 0.02", "B -2.89 1.43 0.02", "N -1.68 0.65 -0.09", "B -4.15 3.85 0.07", "N -2.89 3.07 0.08", "B -0.02 -3.02 -0.02", "B -1.46 -0.78 -0.06", "N -0.02 -1.49 -0.06"]}, "run_times": ["relaxation with r²SCAN+rVV10 in our DFT code (2 atoms): 4 s on 8 vCPUs (AMD EPYC).", "starting structures, relaxed by the learned potential PET-MAD-S 1.6 (72 atoms): 60 s on 4 vCPUs (AMD EPYC).", "r²SCAN+rVV10 relaxations in our DFT code, with searches for lower electronic states, 11 runs (72 to 73 atoms): 38 to 363 s each on 16 vCPUs (AMD EPYC, AMD EPYC 9755, Intel Xeon).", "a search for resting places and paths, by the learned potential PET-MAD-S 1.6 (73 atoms): 641 s on 8 vCPUs (Intel Xeon).", "r²SCAN+rVV10 climbing elastic band in our DFT code, with a search for lower electronic states at its top, 5 runs (73 atoms): 262 to 633 s each on 16 vCPUs (AMD EPYC, AMD EPYC 9755, Intel Xeon).", "single points in our DFT code, with searches for lower electronic states, by r²SCAN+rVV10, rev-vdW-DF2, RPBE, 4 runs (1 to 73 atoms): 71 to 229 s each on 16 vCPUs (AMD EPYC, Intel Xeon).", "HSE06+rVV10 single point in our DFT code, started from r²SCAN+rVV10's, with searches for lower electronic states, 2 runs (73 atoms): 24 to 28 s each on one H100.", "single points in our DFT code, with searches for lower electronic states, by r²SCAN+rVV10 (72 atoms): 94 s on 16 vCPUs (Intel Xeon).", "HSE06+rVV10 single point in our DFT code, started from r²SCAN+rVV10's, with searches for lower electronic states, 2 runs (1 to 72 atoms): 18 to 45 s each on one H200.", "r²SCAN+rVV10 relaxation of the solid metal in our DFT code (1 atoms): 10 s on 8 vCPUs (AMD EPYC)."]}